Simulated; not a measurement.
{"formula": "NaNO", "space_group": "P2_1/c", "property": "electric field gradients and quadrupole couplings", "method": {"name": "r²SCAN", "program": "dft", "known_error": "In our tests on 74 crystals, 83 quadrupole couplings of various elements lay typically 10% from the measured ones, and within 25% four times in five, though small ones can be far off."}, "notes": ["The gradients are for atoms at rest. Vzz is the tensor's principal value of largest size. A coupling is the size of eQVzz/h, for the isotope's tabulated quadrupole moment Q (Stone, IAEA, INDC(NDS)-0833, 2021). A site's number counts its element's sites in the structure's order.", "The remaining notes are on the crystal's structure and ground state.", "The gap in r²SCAN is typically 20 to 30% too narrow, by our tests."], "caution": "Some of these results are doubtful; see the notes after them.", "structure": {"cell": {"a": 5.087, "b": 9.138, "c": 6.034, "beta": 98.73}, "sites": [["Na", "4e", 0.1808, 0.0644, 0.2811], ["Na", "4e", 0.2886, 0.7487, 0.9356], ["N", "4e", 0.2837, 0.1715, 0.8435], ["N", "4e", 0.4043, 0.0716, 0.7528], ["O", "4e", 0.0271, 0.1526, 0.8626], ["O", "4e", 0.2704, 0.5495, 0.1783]], "relaxed_in": "r²SCAN", "starting_structure": "a calculated one from the Open Quantum Materials Database"}, "values": {"sites": {"Na1": {"Vzz_1e21_V_per_m2": 1.09, "asymmetry": 0.99, "isotope": "23Na", "quadrupole_coupling_size_MHz": 2.75, "highest_NQR_line_MHz": 1.58}, "Na2": {"Vzz_1e21_V_per_m2": 0.62, "asymmetry": 0.55, "Vzz_axis": "at 39° to its shortest bond (to O)", "isotope": "23Na", "quadrupole_coupling_size_MHz": 1.56, "highest_NQR_line_MHz": 0.818}, "N1": {"Vzz_1e21_V_per_m2": -8.66, "asymmetry": 0.68, "isotope": "14N", "quadrupole_coupling_size_MHz": 4.28, "highest_NQR_line_MHz": 3.94}, "N2": {"Vzz_1e21_V_per_m2": -8.65, "asymmetry": 0.68, "isotope": "14N", "quadrupole_coupling_size_MHz": 4.28, "highest_NQR_line_MHz": 3.93}, "O1": {"Vzz_1e21_V_per_m2": 21.3, "asymmetry": 0.58, "isotope": "17O", "quadrupole_coupling_size_MHz": 13.2, "highest_NQR_line_MHz": 3.74}, "O2": {"Vzz_1e21_V_per_m2": 21.2, "asymmetry": 0.57, "isotope": "17O", "quadrupole_coupling_size_MHz": 13.2, "highest_NQR_line_MHz": 3.74}}}, "ground_state": {"method": "r²SCAN", "program": "dft", "energy_above_hull_meV_per_atom": 72, "magnetic_order": "none"}, "notes_on_the_results": {"notes": ["Where the asymmetry is near 1, Vzz's sign and axis say little."]}, "run_times": {"this_property": ["r²SCAN single point with electric field gradients (24 atoms, 144 k-points): 9 s on 16 vCPUs (AMD EPYC)."]}}